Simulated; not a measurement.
{"formula": "SrZn2Ga2", "space_group": "I4/mmm", "property": "plasma frequency and Fermi velocity", "method": {"name": "r²SCAN", "program": "The DFT code and BoltzTraP2 26.3.1", "known_error": "In our tests on 28 metals, its plasma frequencies missed the measured ones by 13% in the median and were mostly too high, most of all in the magnets Fe and FeSn, at 1.7 and 2.6 times the measured."}, "notes": ["BoltzTraP2 interpolated the bands from 180 irreducible k-points. The sums over the Fermi surface are at 300 K, without spin–orbit coupling. The plasma frequency is Drude's, unscreened. All electrons are taken to have one mean free path λ, which isn't calculated. Correlations that make electrons heavier are left out."], "structure": {"cell": {"a": 4.335, "c": 10.707}, "sites": [["Sr", "2a", 0, 0, 0], ["Zn", "4d", 0, 0.5, 0.25], ["Ga", "4e", 0, 0, 0.3808]], "relaxed_in": "r²SCAN", "starting_structure": "a calculated one from the Open Quantum Materials Database"}, "values": {"plasma_frequency_eV": 6.04, "rms_fermi_velocity_1e5_m_per_s": 9.51, "resistivity_times_mean_free_path_1e-16_ohm_m2": 13.1, "lowest_plasma_frequency_eV": 5.71, "highest_plasma_frequency_eV": 6.65, "resistivity_times_mean_free_path_along_best_axis_1e-16_ohm_m2": 11.7, "resistivity_times_mean_free_path_along_worst_axis_1e-16_ohm_m2": 14.0}, "ground_state": {"method": "r²SCAN", "program": "dft", "energy_above_hull_meV_per_atom": 0, "magnetic_order": "none"}, "notes_on_the_results": {"notes": ["The plasma frequency is 5.71 eV in the ab plane and 6.65 along c, with a root mean square of 6.04. On their own k-mesh, these sums have 0.31 states per eV and atom at the Fermi level.", "The resistivity times λ is 14.0 × 10⁻¹⁶ Ω m² in the ab plane and 11.7 along c, with a harmonic mean of 13.1."]}, "run_times": {"this_property": ["r²SCAN single point with band energies, 3 runs (5 atoms, 512 k-points): from 10 s (bands at 89 k-points) to 17 s (bands at 320 k-points) on 4 vCPUs (AMD EPYC), summing to 39 s.", "BoltzTraP2, band interpolation and Boltzmann transport, 2 runs (5 atoms, 3 bands): 7 s (89 irreducible k-points) and 8 s (180 irreducible k-points) on 4 vCPUs (AMD EPYC).", "Together these used 3.6 vCPU-minutes."]}}